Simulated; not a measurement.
{"formula": "Tb3WB7", "space_group": "Cmcm", "property": "Seebeck coefficient against doping and temperature", "of": {"carriers": "holes"}, "method": {"name": "Boltzmann equation at a constant relaxation time, on HSE06's bands without spin–orbit coupling, as our own script fitted them to its levels and r²SCAN's", "program": "Our DFT code and BoltzTraP2 26.3.1", "known_error": "In our tests on five undoped semimetals at 300 K, it had the wrong sign in two, and missed the measured coefficients by 8 to 79 μV/K, while it gave another, Fe₂VAl, a false gap of about 1 eV. In later tests with our DFT code on ScAs and WSi₂, whose bands overlap by over 1 eV, it had the right signs, and missed their small coefficients by up to 7 μV/K. Our only test on a doped crystal whose bands overlap by over 0.1 eV in r²SCAN was Cu₃SbSe₄, which is really a semiconductor, and there it missed measured coefficients by up to 370 μV/K. Those tests were with spin–orbit coupling."}, "notes": ["BoltzTraP2 interpolated the bands from 721 k-points that symmetry leaves distinct, and misses further points near the edges by about 6 meV.", "Each mass is that of one parabolic band with as many holes and the same conductivity or Seebeck coefficient. Those are of the holes alone, and count the undoped crystal's own among them.", "The values without an axis are for grains of all orientations side by side.", "While one sign of carrier conducts, the coefficient depends on how the relaxation time changes with energy, and not on its length. The second set of values has scattering in proportion to the density of states, which in doped crystals missed measurements by more, nearly always falling short, and sometimes had the wrong sign. Among undoped semimetals it had the measured sign in CoSi, NbP, NbAs, TaAs and ScAs, but on r²SCAN's bands not in Fe₂VAl.", "Doping only moves the Fermi level in the static crystal's bands, which is crude at 10²¹ per cm³. Phonon drag and polarons are left out, and whether the crystal can be so doped or so heated isn't calculated.", "The remaining notes are on the crystal's structure and ground state.", "Tb is calculated as trivalent, with its 4f electrons held in the core, so their moment and levels are left out. Its PAW file is pslibrary's, regenerated with an added f projector that was set by agreement with VASP.", "The ground state's values with spin–orbit coupling are our DFT code's without it, plus the changes that VASP finds in r²SCAN, since our DFT code can't add it with our PAW files that hold 4f electrons in the core."], "caution": "Some of these results are doubtful; see the notes after them.", "values": {"net_doping_per_cm3": [1e+18, 1e+19, 1e+20, 1e+21], "seebeck_coefficient_microvolt_per_K": {"300 K": [-18, -17, -6, 49], "600 K": [-9, -8, -1, 52], "900 K": [-7, -7, -2, 36]}, "seebeck_coefficient_with_scattering_by_density_of_states_microvolt_per_K": {"300 K": [-3, -3, -6, -4], "600 K": [-12, -12, -12, -12], "900 K": [-16, -16, -16, -15]}, "seebeck_coefficient_by_axis_microvolt_per_K": {"a": {"300 K": [-18, -16, -3, 51], "600 K": [-10, -9, 1, 60], "900 K": [-9, -9, -3, 45]}, "b": {"300 K": [-4, -3, 6, 36], "600 K": [-2, -1, 5, 35], "900 K": [-7, -6, -3, 19]}, "c": {"300 K": [-31, -31, -23, 59], "600 K": [-16, -15, -8, 54], "900 K": [-5, -4, 0, 37]}}, "conductivity_over_relaxation_time_1e18_per_ohm_m_s": {"300 K": [43, 43, 42, 67], "600 K": [54, 54, 54, 67], "900 K": [66, 66, 66, 72]}, "conductivity_over_relaxation_time_by_axis_1e18_per_ohm_m_s": {"a": {"300 K": [55, 55, 53, 92], "600 K": [72, 72, 72, 92], "900 K": [91, 91, 91, 100]}, "b": {"300 K": [36, 36, 36, 59], "600 K": [44, 44, 44, 54], "900 K": [51, 51, 51, 55]}, "c": {"300 K": [38, 38, 35, 51], "600 K": [46, 46, 45, 54], "900 K": [55, 55, 55, 59]}}, "undoped_seebeck_coefficient_microvolt_per_K": {"300 K": -18, "600 K": -9, "900 K": -7}, "undoped_seebeck_coefficient_with_scattering_by_density_of_states_microvolt_per_K": {"300 K": -3, "600 K": -12, "900 K": -16}, "undoped_seebeck_coefficient_by_axis_microvolt_per_K": {"a": {"300 K": -18, "600 K": -10, "900 K": -9}, "b": {"300 K": -4, "600 K": -2, "900 K": -7}, "c": {"300 K": -31, "600 K": -16, "900 K": -5}}, "undoped_conductivity_over_relaxation_time_1e18_per_ohm_m_s": {"300 K": 43, "600 K": 54, "900 K": 66}, "undoped_conductivity_over_relaxation_time_by_axis_1e18_per_ohm_m_s": {"a": {"300 K": 55, "600 K": 72, "900 K": 91}, "b": {"300 K": 36, "600 K": 44, "900 K": 51}, "c": {"300 K": 38, "600 K": 46, "900 K": 55}}, "undoped_carriers_of_each_sign_per_cm3": {"300 K": 1.7e+20, "600 K": 3.2e+20, "900 K": 5.4e+20}, "fermi_level_below_the_valence_band_top_eV": {"300 K": [0.07, 0.08, 0.09, 0.19], "600 K": [0.07, 0.07, 0.09, 0.18], "900 K": [0.07, 0.07, 0.08, 0.16]}, "conductivity_mass_in_electron_masses": {"300 K": [0.33, 0.33, 0.33, 0.44], "600 K": [0.42, 0.42, 0.42, 0.52], "900 K": [0.55, 0.55, 0.55, 0.64]}, "seebeck_mass_in_electron_masses": {"300 K": [1.5, 1.5, 1.6, 2.0], "600 K": [1.7, 1.7, 1.8, 1.8], "900 K": [1.7, 1.7, 1.7, 1.7]}, "highest_power_factor_over_relaxation_time_1e10_W_per_m_K2_s": {"300 K": 16, "600 K": 18, "900 K": 9.5}, "doping_at_that_power_factor_per_cm3": {"300 K": 1e+21, "600 K": 1e+21, "900 K": 1e+21}, "seebeck_coefficient_at_that_power_factor_microvolt_per_K": {"300 K": 49, "600 K": 52, "900 K": 36}, "overlap_of_these_bands_eV": 0.22}, "structure": {"cell": {"a": 3.476, "b": 16.056, "c": 9.501}, "sites": [["Tb", "4c", 0, 0.2438, 0.25], ["Tb", "8f", 0, 0.1066, 0.5606], ["W", "4c", 0, 0.054, 0.25], ["B", "4c", 0, 0.4575, 0.25], ["B", "8f", 0, 0.2726, 0.5333], ["B", "8f", 0, 0.3653, 0.6474], ["B", "8f", 0, 0.4797, 0.5925]], "relaxed_in": "r²SCAN", "starting_structure": "a calculated one from the Materials Project"}, "ground_state": {"method": "r²SCAN", "program": "our DFT code", "energy_above_hull_meV_per_atom": 0, "magnetic_order_without_4f_moments": "none"}, "notes_on_the_results": {"notes": ["The bands are r²SCAN's, corrected by a fit to HSE06's own levels at 76 k-points. Near the edges the fit misses a point that is left out of it by about 10 meV, on average.", "The bands have an overlap of 0.22 eV, against an overlap of 0.21 eV in r²SCAN. A narrow gap or an overlap can change much with the method, and these results with it. The 4f electrons of Tb are held in the core. That leaves out their moments, which would scatter the carriers, and their levels, which may lie in the gap and trap them.", "Within 0.3 eV of their top, the valence bands have maxima at a point near k = (0, 0.83, 0.17) (4 valleys), at a point near k = (0.17, 0.52, 0) (4 valleys, 0.03 eV lower), at a point near k = (0.21, 0.01, 0.23) (4 valleys, 0.12 eV lower), at a point near k = (0.31, 0.04, 0) (2 valleys, 0.15 eV lower) and further off at other points. Here k is in the reciprocal axes of the conventional cell. Near the valence band's top the fit misses one of HSE06's own levels by 26 meV, so a valley there may be only the fit's, and the holes' masses and coefficients may be well off. Valleys with a barrier of under 15 meV between them count as one.", "These bands leave out spin–orbit coupling, which our DFT code can't give with the PAW files that we made to hold 4f in the core. It would change the coefficient wherever it splits or moves a band's edge. In VASP's r²SCAN, the bands have an overlap of 0.18 eV with it, and an overlap of 0.22 eV without.", "If the real crystal has a gap, even HSE06 may leave it too narrow or closed, since the structure was relaxed without one, which can move the bonds that set it.", "The undoped crystal's own electrons and holes change the coefficient by 10 μV/K or more up to 10²¹ per cm³ at 300 K, up to 10²¹ at 600 K and up to 10²¹ at 900 K, and the second set's often at heavier doping and lower temperature too. Those values, of which some even have their sign reversed, hang on the overlap, and on giving electrons and holes the same relaxation time.", "The undoped values hang on the overlap, and the coefficient above all on the assumption that electrons and holes have the same relaxation time.", "The highest power factor is sought among the dopings of 10¹⁷ to 10²¹ per cm³ that give the coefficient the carriers' own sign, and leave the Fermi level within 0.5 eV of the overlap. At 300, 600 and 900 K it is still rising at one of those limits. At 300, 600 and 900 K its coefficient is under 100 μV/K in size, so the carriers' own conduction of heat would leave a poor thermoelectric."]}, "run_times": {"this_property": ["Our DFT code, r²SCAN single point with band energies, 10 runs (22 atoms, 240 k-points): from 11 s (bands at 45 k-points) to 52 s (bands at 129 k-points) on 16 vCPUs (Intel Xeon), summing to 3.6 min.", "Gaussian-process model of a hybrid's correction to the bands, 4 runs: 3 to 5 s each on 4 vCPUs (Intel Xeon), summing to 15 s.", "Our DFT code, HSE06 single point with band energies, 3 runs (22 atoms, 24 k-points, light settings): from 4.2 min (bands at 20 k-points) to 5.4 min (bands at 25 k-points) on 16 vCPUs (Intel Xeon), summing to 14 min.", "BoltzTraP2, band interpolation and Boltzmann transport (22 atoms, 10 bands, 721 irreducible k-points): 33 s on 4 vCPUs (Intel Xeon).", "BoltzTraP2, band interpolation and search for valleys (22 atoms, 10 bands, 721 irreducible k-points): 21 s on 4 vCPUs (Intel Xeon).", "Together these used 4.8 vCPU-hours."]}}